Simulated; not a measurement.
{"fragment": "CHCOH", "formula": "C2H2O", "face": "Cu(111)", "about": "Part of a network of reactions for the thermal atomic layer deposition of Cu on itself. The slab was cut from the crystal at rev-vdW-DF2's lattice (a = 3.608 Å), and is 6.2 Å thick, with its lowest 50% of atoms held. In rev-vdW-DF2's tests of this slab with Cl, CO and an adatom, a finer k-mesh than the energies' moved an energy of adsorption by up to 0.02 eV (1.4%), a wider cell (where the site was the same) by 0.03 eV (2.2%), and more held layers by 0.04 eV (3.0%), where the percentages are of those energies' mean size.", "method": "Plane-wave PAW DFT. rev-vdW-DF2 made the structures and vibrations, from starts that learned potentials proposed, and r²SCAN+rVV10, optB88-vdW and RPBE are single points on those structures. optB88-vdW is close kin to rev-vdW-DF2, so their agreement shows little, and RPBE has no dispersion, so it binds large fragments too weakly. A star marks what is adsorbed. Each fragment is alone in its cell on a clean face, where a film that grows is crowded and rough. Energies are electronic, with no zero-point energy unless they say so. The slab is Cu64, with its lowest 32 atoms held, in a cell of 0.90 nm² by 22.5 Å, with a dipole correction. Its k-mesh is 2×2 shifted for structures and 4×4 shifted for energies, which are extrapolated from a Gaussian smearing of 0.2 eV. Each energy had a search for lower electronic states. rev-vdW-DF2's also tested for a magnet, and the other methods have spin only where it found one. Free molecules and solids were relaxed in rev-vdW-DF2 too, in cells and meshes of their own, and each method has one cutoff for them and the slab. Atoms count as bonded within 1.22 times the sum of their covalent radii plus 0.1 Å, and hollows of different stacking aren't told apart. Wavenumbers are with the slab held still, so by the reduced mass the stretch of a bond to one of its atoms is too low, by up to about half where that atom is much the lighter.", "search": "The learned potential PET-MAD relaxed 112 starts, which were made by docking it at random sites. It then tried 64 changes to the lowest. Another learned potential relaxed 144 more starts. DFT relaxed 2 of the proposed structures.", "known_errors": ["Against 9 binding energies of H, O and small molecules on Ru, Rh and Ir, derived from measurements, the mean absolute error was 0.33 eV (29% of the mean size) in rev-vdW-DF2, 0.49 (43%) in r²SCAN+rVV10, 0.33 (29%) in optB88-vdW and 0.29 (25%) in RPBE. In rev-vdW-DF2, all of them were too strong. RPBE's error is mostly that of NH₃ and two alkanes, which it binds too weakly or not at all. In rev-vdW-DF2, 7 differences between them of over 0.2 eV (0.61 on average) were 25% off, and 100% had the right sign. So rev-vdW-DF2 missed our pass mark (0.2 eV and 25%, with differences under 50% off and 85% right in sign). Trends between faces are barely tested. No measured case had a halogen, a precursor or a large ligand, or was on Mo or a compound.", "A random 75 early fragments were searched again, about three times as hard and from another seed. In rev-vdW-DF2 that found a state over 0.1 eV lower (3% of a mean formation energy) in 6 of them, by at most 0.8 eV. The larger ones among them had had about 50 to 65 starts on PET-MAD, where later ones have 112."], "adsorption_energy_eV": {"reaction": "CHCOH(g) → CHCOH*", "rev-vdW-DF2": -1.96, "r²SCAN+rVV10": -2.41, "optB88-vdW": -1.86, "RPBE": -1.14, "range": "1.27 eV, 69% of their mean size (0.55 eV without RPBE)", "signs": "agree"}, "formation_energy_eV": {"reaction": "2 CH4(g) + H2O(g) → CHCOH* + 4 H2(g)", "rev-vdW-DF2": 3.54, "r²SCAN+rVV10": 3.58, "optB88-vdW": 3.57, "RPBE": 4.5, "range": "0.96 eV, 25% of their mean size (0.04 eV without RPBE)", "signs": "agree"}, "desorption": {"about": "Whole, by detailed balance with an ideal gas, assuming that every collision sticks with no barrier, on 15 sites a nm². It may react sooner. The adsorbate's atoms vibrate harmonically on a rigid slab, with imaginary modes and those under 50 cm⁻¹ raised to that, which understates the entropy of what is loosely bound.", "°C": [200, 300, 400], "rev-vdW-DF2_zero_point_change_on_adsorbing_eV": 0.07, "free_energy_of_adsorption_at_10_Pa_eV": {"rev-vdW-DF2": [-0.6, -0.33, -0.06], "r²SCAN+rVV10": [-1.06, -0.78, -0.51], "optB88-vdW": [-0.5, -0.23, 0.04], "RPBE": [0.21, 0.49, 0.76]}, "log10_rate_constant_per_s": {"rev-vdW-DF2": [-2.3, 1.1, 3.6], "r²SCAN+rVV10": [-7.2, -2.8, 0.2], "optB88-vdW": [-1.3, 2.0, 4.3], "RPBE": [6.4, 8.3, 9.7], "range": [13.6, 11.1, 9.5], "range_without_RPBE": [5.9, 4.8, 4.1]}}, "in_rev-vdW-DF2": {"bonded": "C to 3 Cu (×2)", "bonds_to_the_slab_Å": {"C1–Cu(s)": [2.04, 2.08, 2.08], "C3–Cu(s)": [2.02, 2.19, 2.19]}, "own_bonds_Å": {"C1–H2": 1.1, "C1–C3": 1.39, "C3–O4": 1.37, "O4–H5": 0.97}, "bader_charge_e": -0.62, "bader_charges_e": {"C1": -0.42, "H2": 0.07, "C3": 0.23, "O4": -1.06, "H5": 0.56}, "work_function_eV": {"clean": 5.02, "with_it": 4.84}, "d_band_centre_of_the_bonded_atoms_when_clean_eV": -2.44, "largest_move_of_a_slab_atom_Å": 0.18, "wavenumbers_cm-1": "75 160 219 269 349 382 496 597 794 980 1074 1195 1345 2976 3610", "structure_Å": "C1 0.00 0.00 1.45; H2 -0.49 0.28 2.40; C3 1.21 -0.69 1.54; O4 1.69 -0.97 2.79; H5 2.53 -1.45 2.70; Cu(s) 1.25 0.93 0.08; Cu(s) -0.18 -1.55 0.08; Cu(s) -1.31 0.76 0.07; Cu(s) 2.39 -1.38 0.05"}, "run_times": ["a search for a fragment's poses with the learned potential PET-MAD (69 atoms): 470 s on 16 vCPUs (AMD EPYC).", "relaxations with a learned potential, and not DFT (69 atoms): 18 s on one shared H100.", "rev-vdW-DF2 relaxation of a slab, 3 runs (64 to 69 atoms): 33 to 283 s each on 16 vCPUs (AMD EPYC, Intel Xeon).", "rev-vdW-DF2 single point on a slab, with a search for lower electronic states, 3 runs (64 to 69 atoms): 61 to 479 s each on 16 vCPUs (AMD EPYC, Intel Xeon).", "r²SCAN+rVV10 single point on a slab, with a search for lower electronic states, 2 runs (64 to 69 atoms): 156 to 378 s each on 16 vCPUs (AMD EPYC, Intel Xeon).", "optB88-vdW single point on a slab, with a search for lower electronic states, 2 runs (64 to 69 atoms): 51 to 207 s each on 16 vCPUs (AMD EPYC, Intel Xeon).", "RPBE single point on a slab, with a search for lower electronic states, 2 runs (64 to 69 atoms): 42 to 60 s each on 16 vCPUs (AMD EPYC).", "rev-vdW-DF2 force constants of an adsorbate by finite differences in the DFT code (69 atoms): 1,228 s on 16 vCPUs (Intel Xeon)."]}